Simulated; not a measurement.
{"formula": "CsNa3Hg4F12", "space_group": "Im-3", "property": "relaxed structure and formation energy", "method": {"name": "r²SCAN", "program": "our DFT code", "known_error": "On oxides and halides in our tests, it missed measured formation enthalpies by 0.07 eV per atom and volumes by 1% on average. Its competing phases and elements may have used any of our builds. Put on one zero, their energies agreed within 0.13 meV per atom in nine of ten, but about one magnetic run in fifty ended in another state."}, "notes": ["A learned potential took the relaxation's first steps, and DFT finished it. No distortion of lower symmetry was looked for, except any that an order of spins or orbitals brings, so the crystal may be unstable against one.", "The values with spin–orbit coupling rest on a further run, with no atom moved. All the others leave it out. In our tests on six compounds, our DFT code and VASP differed by 0.01 eV per atom on average in the coupling's effect on the formation energy.", "The hull is built from a list of measured and predicted phases of these elements, in the same method. Most of those were relaxed by a learned potential and then loosely by DFT, which in a few left the potential's cell as it was.", "The formation energy is relative to bcc Cs, bcc Na, solid Hg and F₂ molecules.", "Our list of phases has no other structure of this formula, so none was compared.", "The gap of a halide in r²SCAN is typically 25 to 35% too narrow, by our tests.", "With spin–orbit coupling a gap in r²SCAN is usually too narrow, so it needn't be nearer the real one than the gap without."], "values": {"formation_energy_eV_per_atom": -2.125, "energy_above_hull_meV_per_atom": 38, "cohesive_energy_eV_per_atom": 2.94, "band_gap_eV": 1.69, "gap_is_direct": false, "least_direct_gap_eV": 1.72, "density_g_per_cm3": 6.35, "volume_Å3_per_atom": 16.12, "magnetic_order": "none", "formation_energy_with_spin_orbit_eV_per_atom": -2.113, "band_gap_with_spin_orbit_eV": 1.58, "least_direct_gap_with_spin_orbit_eV": 1.58, "dimensions_of_bonding": 3, "is_polar": false, "nearest_neighbours_Å": {"Na–F": 2.25, "Hg–F": 2.3, "Cs–F": 3.14}, "neighbours": {"Cs": "12 F at 3.14 Å [CsF₁₂ icosahedron]", "Na": "4 F at 2.25 Å [NaF₄ square]", "Hg": "6 F at 2.30 Å [HgF₆ octahedron]", "F": "1 Na at 2.25 Å, 2 Hg at 2.30 Å and 1 Cs at 3.14 Å"}, "shortest_distances_of_other_pairs_Å": {"Cs–Hg": 3.74, "Na–Hg": 3.74}, "lowest_mixture_of_other_formulas": [{"formula": "HgF2", "space_group": "Fm-3m", "share_of_atoms": 0.45, "formation_energy_eV_per_atom": -1.614, "structure_is_from": "the Materials Project"}, {"formula": "NaF", "space_group": "Fm-3m", "share_of_atoms": 0.3, "formation_energy_eV_per_atom": -2.951, "structure_is_from": "the Materials Project"}, {"formula": "CsHgF3", "space_group": "Pm-3m", "share_of_atoms": 0.25, "formation_energy_eV_per_atom": -2.203, "structure_is_from": "the Materials Project"}], "energy_above_that_mixture_meV_per_atom": 38}, "structure": {"cell": {"a": 8.639}, "sites": [["Cs", "2a", 0, 0, 0], ["Na", "6b", 0, 0.5, 0.5], ["Hg", "8c", 0.25, 0.25, 0.25], ["F", "24g", 0, 0.1829, 0.314]], "relaxed_in": "r²SCAN", "before_relaxation": {"source": "a calculated one from the Alexandria database", "space_group": "Im-3", "cell": {"a": 8.794}, "sites": [["Cs", "2a", 0, 0, 0], ["Na", "6b", 0, 0.5, 0.5], ["Hg", "8c", 0.25, 0.25, 0.25], ["F", "24g", 0, 0.1822, 0.3131]]}}, "notes_on_the_results": {"notes": ["Through its 4 F, Na shares corners with 8 Hg. Through its 6 F, Hg shares corners with 6 Na and 6 Hg (Hg–F–Hg 139°). That count leaves out Cs.", "No moments survive from a start with parallel spins.", "The band gap is indirect, from H to Γ. The least direct gap lies at Γ."]}, "run_times": {"relaxation_and_ground_state": ["The learned potential PET-MAD, first guess at the structure, which DFT may not use (20 atoms): 9 s on 4 vCPUs (Intel Xeon).", "Our DFT code, r²SCAN single point, 3 runs (20 atoms): from 9 s (3×3×3 k-mesh) to 23 s (3×3×3 k-mesh, spin-polarised) on 4 vCPUs (Intel Xeon), summing to 44 s.", "Our DFT code, r²SCAN relaxation (20 atoms, 3×3×3 k-mesh, 5 steps): 12 s on 4 vCPUs (Intel Xeon).", "Our DFT code, r²SCAN single point with band energies, 2 runs (20 atoms, 3×3×3 k-mesh): 8 s (bands at 4 k-points) and 15 s (bands at 22 k-points) on 4 vCPUs (Intel Xeon).", "Our DFT code, r²SCAN+SOC single point with band energies, 2 runs (20 atoms, 3×3×3 k-mesh): 5 s (with a search for the band edges over many further k-points) and 8 s (bands at 6 k-points) on 16 vCPUs.", "Together these used 9.3 vCPU-minutes."]}}